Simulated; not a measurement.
{"formula": "CrV3S8", "space_group": "P-6m2", "property": "phonon spectrum", "method": {"name": "harmonic phonons by finite displacements in r²SCAN+rVV10", "program": "The DFT code for the forces and phonopy 4.13 for the interpolation, with our own scripts for the force constants and sums", "known_error": "Our tests against measurement had no spectrum whose electrons changed their state."}, "notes": ["Wavevectors q are in the reciprocal axes of the conventional cell.", "The remaining notes are on the crystal's structure and ground state.", "r²SCAN+rVV10 can give a metal moments that are too large, or that the real one lacks, and can choose the wrong order."], "caution": "Some of these results are doubtful; see the notes after them.", "structure": {"cell": {"a": 3.141, "c": 24.207}, "sites": [["Cr", "1a", 0, 0, 0], ["V", "1d", "1/3", "2/3", 0.5], ["V", "2g", 0, 0, 0.2484], ["S", "2g", 0, 0, 0.4385], ["S", "2h", "1/3", "2/3", 0.059], ["S", "2i", "2/3", "1/3", 0.187], ["S", "2i", "2/3", "1/3", 0.3099]], "relaxed_in": "r²SCAN+rVV10", "starting_structure": "a calculated one, made by putting other elements into a structure from the Materials Project or the Crystallography Open Database and relaxing it with the learned potential PET-OMat"}, "values": {"has_imaginary_modes": null, "highest_frequency_cm-1": null, "mean_frequency_cm-1": null, "zero_point_energy_meV_per_atom": null, "vibrational_entropy_J_per_K_mol_atoms": null, "isochoric_heat_capacity_J_per_K_mol_atoms": null}, "ground_state": {"method": "r²SCAN+rVV10", "program": "dft", "energy_above_hull_meV_per_atom": 76, "magnetic_order": "ferromagnetic", "kind_of_order_is_decided_in_this_method": false}, "notes_on_the_results": {"notes": ["The spectrum isn't settled, since shifts of the atoms by about 0.003 Å changed the energy or the moments by more than harmonic forces allow.", "So the following numbers, which the forces give all the same, don't count as values. They may be far off, and show neither that the crystal is stable nor that it would distort. They were found by frozen waves at 8 distinct wavevectors, interpolated by phonopy from a superlattice that is at least 12 Å across. The lowest mode is 386i cm⁻¹ at q = (1/4, 1/4, 0).", "At Γ the optical modes are at 23 (×2), 23 (×2), 32 (×2), 39, 40, 55, 215 (×2), 217 (×2), 218 (×2), 255 (×2), 362 (×2), 362 (×2), 364 (×2), 387, 390, 393, 399 (×2), 404, 450, 453, 454 and 489 cm⁻¹. No mode elsewhere is higher.", "On the zone's boundary, where a wave doubles the cell, the lowest mode at each point is 12 cm⁻¹ at A, 144 cm⁻¹ at L and 146 cm⁻¹ at M.", "With every imaginary mode, which is 1.5% of all, taken as a real one of the same size, the sums over the zone give a mean frequency of 282 cm⁻¹, a zero-point energy of 52.4 meV per atom, and at 298 K an entropy of 21.7 and a heat capacity of 21.1 J/(K·mol of atoms).", "The remaining notes are on the crystal's structure and ground state.", "The magnetic order is undecided, since the lowest states are too close to rank with confidence.", "The ground state's bands, in r²SCAN+rVV10, touch or overlap only slightly, and that functional can close a real gap."]}, "run_times": {"this_property": ["r²SCAN+rVV10 single point, 88 runs (spin-polarised): from 19 s (12 atoms, 384 k-points) to 14 min (48 atoms, 96 k-points) on 16 vCPUs (AMD EPYC), summing to 7.1 h.", "phonopy, phonon spectrum and thermal properties from given force constants (12 atoms): 2 s on 4 vCPUs (AMD EPYC).", "Together these used 113 vCPU-hours."]}}